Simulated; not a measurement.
{"formula": "Hf3ZrO8", "space_group": "P1", "property": "surface energy and band edges", "of": {"face": "(1 0 -1)", "terminations": ["2 O, with O at 0.12 Å and Hf at 0.24 Å beneath it as cut", "2 O, with O at 0.11 Å and Zr at 0.25 Å beneath it as cut"]}, "method": {"name": "r²SCAN on a slab, with HSE06 for the band edges that are marked so", "program": "dft", "known_error": "In our tests on ten faces, ionisation energies were on average 0.4 eV off in HSE06 and 0.8 in r²SCAN, and up to 1.1 and 1.7 too low (MgO), and seven faces' affinities 0.3 and 0.4 eV off on average, and up to 0.9 and 1.2; the surface energy is untested."}, "notes": ["The band edges are the crystal's own, and leave out the face's states in the gap, which either side may hold.", "The cut breaks 10.8 Hf–O (2.03 to 2.24 Å) and 5.4 Zr–O (2.13 to 2.26 Å) bonds per nm², for the two new faces together.", "The slab's two sides differ, so its energy and stress are their means, and any pair of numbers is in the order of the terminations.", "The slab is bare and stoichiometric. A learned potential (PET-OMat) chose its cut and starting positions, from which r²SCAN relaxed it, with its middle held. A reconstruction may have been missed.", "The values leave out spin–orbit coupling.", "The remaining notes are on the crystal's structure and ground state.", "The gap in r²SCAN is typically 20 to 30% too narrow, by our tests."], "caution": "Some of these results are doubtful; see the notes after them.", "values": {"mean_surface_energy_J_per_m2": 1.76, "ionisation_energy_eV": [6.3, 6.26], "electron_affinity_eV": [1.65, 1.61], "ionisation_energy_hse06_eV": [6.98, 6.95], "electron_affinity_hse06_eV": [1.2, 1.17], "filled_surface_states_above_valence_top_eV": 0.47, "mean_tensile_surface_stress_averaged_over_directions_N_per_m": -0.7, "outer_atoms_move_out_from_slab_middle_A": [{"O": -0.04}, {"O": -0.03}]}, "structure": {"cell": {"a": 5.041, "b": 5.069, "c": 5.256, "alpha": 90.09, "beta": 90.01, "gamma": 90.15}, "sites": [["Hf", "1a", 0, 0, 0], ["Hf", "1a", 0, 0.5007, 0.4353], ["Hf", "1a", 0.5346, 0.5004, 0.9356], ["Zr", "1a", 0.5329, 0.0008, 0.4989], ["O", "1a", 0.1954, 0.1417, 0.3358], ["O", "1a", 0.2008, 0.6429, 0.1035], ["O", "1a", 0.3369, 0.1406, 0.8374], ["O", "1a", 0.3373, 0.6371, 0.6027], ["O", "1a", 0.7301, 0.2514, 0.1981], ["O", "1a", 0.7312, 0.7498, 0.2353], ["O", "1a", 0.8069, 0.2504, 0.7001], ["O", "1a", 0.8076, 0.7491, 0.7367]], "relaxed_in": "r²SCAN", "starting_structure": "an ordered model of a disordered alloy, made by putting other elements into a structure from the Materials Project or the Crystallography Open Database and relaxing it with the learned potential PET-OMat", "slab": {"atoms": 60, "thickness_A": 18.2, "surface_cell": {"a": 5.07, "b": 7.28, "gamma": 90.2}}}, "ground_state": {"method": "r²SCAN", "program": "dft", "energy_above_hull_meV_per_atom": 20, "magnetic_order": "none"}, "notes_on_the_results": {"notes": ["The surface stress isn't converged with thickness: a thinner slab gives -0.1 N/m."]}, "run_times": {"this_property": ["The learned potential PET-OMat, first guess at the structure, which DFT may not use (12 atoms): 9 s on 4 vCPUs (Intel Xeon).", "The learned potential PET-OMat, screening and relaxations of candidate slabs, 6 runs (at most 128 atoms): from 92 s (1 face) to 3.4 min (12 faces) on 16 vCPUs, summing to 12 min.", "r²SCAN single point, 24 runs: from 20 s (36 atoms, 16 k-points, cell with vacuum) to 17 min (144 atoms, 40 k-points, cell with vacuum) on 16 vCPUs (AMD EPYC), summing to 84 min.", "r²SCAN single point, 10 runs: from 10 s (12 atoms, 80 k-points) to 55 s (24 atoms, 54 k-points) on 4 vCPUs, summing to 3.6 min.", "r²SCAN relaxation in a fixed cell, 2 runs (12 k-points, cell with vacuum): 30 s (36 atoms, 6 steps) and 85 s (60 atoms, 8 steps) on 16 vCPUs (AMD EPYC).", "r²SCAN single point with band energies (60 atoms, 12 k-points, bands at 29 k-points, cell with vacuum): 79 s on 16 vCPUs (AMD EPYC).", "r²SCAN single point with band energies, 2 runs (12 atoms, bands at 1 k-point): 8 s (36 k-points) and 9 s (48 k-points) on 4 vCPUs (AMD EPYC).", "HSE06 single point with band energies (12 atoms, 36 k-points, bands at 2 k-points): 36 s on 16 vCPUs (AMD EPYC).", "HSE06 single point (36 atoms, 6 k-points, cell with vacuum): 8.5 min on 16 vCPUs (AMD EPYC).", "Together these used 29 vCPU-hours.", "These runs were for 10 cuts of its faces together."]}}